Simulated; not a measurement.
{"formula": "MnInCrSe3", "space_group": "Cmcm", "property": "orbital make-up of the electronic states", "method": {"name": "r²SCAN, with Löwdin's projections of the states", "program": "our DFT code", "known_error": "In our tests on 61 crystals, our DFT code and VASP agreed within 0.05 eV on a centre and 1 point on a share nine times in ten, but another choice of orbitals often changes a share by 10 to 60% of itself, and typically moves a centre by 0.1 eV, or by 0.3 for an early metal's d and 0.7 for a metal's p."}, "notes": ["Our DFT code projects the states on free atoms' orbitals, made orthogonal by Löwdin's method, and our own script averages over energy, so counts and shares are approximate.", "A shell's centre is the mean energy of the middle 80% of its filled states, over all its element's atoms, and its marks are the means around their 10% and 90% points. Its count includes its share of the bonds, so a formally empty shell has one too.", "Energies are from the Fermi level, and states are counted down to −12 eV, or −17 for In 5s, In 5p, Cr 3d and Se 4p. A shell may have gaps between its marks, so its centre is a mean and needn't be a level. Weight in a distant band can pull a mark far out, and the centre too.", "Densities of states are of both spins, and are converged to about 5%, except beside narrow peaks and in dips. Those at the Fermi level are averaged over about 0.1 eV, so beside a steep edge they take in its tail.", "The rest of the states lies in shells that aren't named, such as most elements' outer s, or in no orbital, as between the atoms. Most metals' empty p shells aren't projected on, so their neighbours' counts and shares take in part of that weight.", "These states are calculated without spin–orbit coupling, which would split In 5p and Se 4p.", "The remaining notes are on the crystal's structure and ground state.", "Without a U, r²SCAN can turn an insulating sulfide or selenide with moments into a metal, as r²SCAN did GaV₄S₈ in our tests, though most such metals had no gap in HSE06 either.", "r²SCAN can give a metal moments that are too large, or that the real one lacks, and can choose the wrong order."], "caution": "The crystal's structure or ground state is in some doubt; see the notes after the results.", "structure": {"cell": {"a": 3.807, "b": 13.265, "c": 10.376}, "sites": [["Mn", "4c", 0, 0.4179, 0.25], ["In", "4c", 0, 0.7264, 0.25], ["Cr", "4a", 0, 0, 0], ["Se", "4c", 0, 0.0472, 0.25], ["Se", "8f", 0, 0.37, 0.0221]], "relaxed_in": "r²SCAN", "starting_structure": "a calculated one from the Open Quantum Materials Database"}, "values": {"filled_shells": {"Mn 3d": {"electrons_per_atom": 5.4, "centre_eV": -3.37, "lower_mark_eV": -4.7, "upper_mark_eV": -1.5}, "In 5s": {"electrons_per_atom": 1.7, "centre_eV": -4.05, "lower_mark_eV": -6.5, "upper_mark_eV": -0.8}, "In 5p": {"electrons_per_atom": 1.3, "centre_eV": null, "lower_mark_eV": null, "upper_mark_eV": -1.3}, "Cr 3d": {"electrons_per_atom": 4.8, "centre_eV": -2.26, "lower_mark_eV": -4.6, "upper_mark_eV": -1.0}, "Se 4p": {"electrons_per_atom": 4.7, "centre_eV": -3.24, "lower_mark_eV": -5.5, "upper_mark_eV": -1.1}}, "states_at_the_fermi_level_per_eV_per_atom": 0.18, "mean_states_per_eV_per_atom_in_ranges_from_the_fermi_level": {"−1.5 to 0 eV": 0.5, "−0.3 to 0 eV": 0.23, "0 to 0.3 eV": 0.16, "0 to 1.5 eV": 0.27}, "shares_at_the_fermi_level_percent": {"Se 4p": 40, "Cr 3d": 24, "Mn 3d": 13, "In 5s": 13, "In 5p": 3, "the rest": 6}, "states_at_the_fermi_level_per_eV_per_atom_of_its_element": {"Mn 3d": 0.14, "In 5s": 0.14, "In 5p": 0.033, "Cr 3d": 0.26, "Se 4p": 0.14}}, "ground_state": {"method": "r²SCAN", "program": "our DFT code", "energy_above_hull_meV_per_atom": 105, "magnetic_order": "ferrimagnetic"}, "notes_on_the_results": {"notes": ["Part of In 5p lies far down, among the s bands, which pull its lower mark down to −13.6 eV, and can pull its centre too, which comes out at −5.05 eV, so neither is given as a value.", "Within 1.5 eV of the Fermi level the density of states, per eV and atom and averaged over about 0.1 eV, is highest (1.02) at the lower end of that range. Within 1.5 eV of the Fermi level it is lowest (0.15) at +0.30 eV.", "The remaining notes are on the crystal's structure and ground state.", "The crystal's relaxation moved far from the starting structure."]}, "run_times": {"this_property": ["Our DFT code, r²SCAN single point with density of states (12 atoms, 400 k-points, 2,268-point k-mesh for the density of states, spin-polarised): 2.5 min on 16 vCPUs (AMD EPYC)."]}}